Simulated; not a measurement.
{"formula": "Y2Fe3Ir", "space_group": "P6_3/mmc", "property": "optical response and colour of a metal", "method": {"name": "r²SCAN", "program": "dft", "known_error": "In our tests on 21 metals, its reflectance near 633 nm missed the measured one by 4 percentage points in the median, but by 19 to 28 in copper, TiN and AuAl₂, and in an earlier test by 38 in VN."}, "notes": ["The spectrum is that of independent particles, without local fields or spin–orbit coupling. The free electrons' damping isn't calculated, but taken as 0.1 eV. The transitions between bands are smeared by 0.1 eV, and their lifetimes, which would smooth peaks and dips, are left out.", "A reflectance is a flat surface's at normal incidence, and the colour is that of its mirror reflection in daylight. They and ε are means over polarisations. The film is free-standing and has that mean ε, and the sunlight is AM1.5G. The sphere is far smaller than the wavelength, and a value for a range is a mean over photon energy.", "These are the figures of the magnetic order that is given, and can change much with that order. The plasma energy and colour can be far off if the moments are false.", "The lowest plasmon is taken as the first energy at which ε₁ rises through zero with an ε₂ under 2, or under 5 if that zero is sharp. The strongest peak of energy loss can lie far higher. Over 8 eV ε₁ often grazes zero, so the plasmon can be many eV wide, and another zero could have counted. Its energy hasn't been tested against measurement.", "The remaining notes are on the crystal's structure and ground state.", "r²SCAN puts the magnetic metals Cr, Fe and Co too low in energy beside many of their compounds, so one that has been made can seem unstable, most of all where that element is among its competing phases.", "r²SCAN can give a metal moments that are too large, or that the real one lacks, and can choose the wrong order."], "structure": {"cell": {"a": 5.198, "c": 8.809}, "sites": [["Y", "4f", "1/3", "2/3", 0.0629], ["Fe", "6h", 0.834, 0.668, 0.25], ["Ir", "2a", 0, 0, 0]], "relaxed_in": "r²SCAN", "starting_structure": "a guess, made by putting other elements into a structure that a learned potential had relaxed, and scaling its cell"}, "values": {"unscreened_plasma_energy_of_free_electrons_eV": 2.42, "least_unscreened_plasma_energy_over_polarisations_eV": 2.07, "polarisation_of_plasmon_and_onset": "along c", "lowest_plasmon_eV": 15.01, "interband_onset_eV": null, "reflectance_percent": {"450 nm": 52, "550 nm": 50, "633 nm": 57, "650 nm": 58}, "permittivity_at_633_nm": {"ε1": -3.5, "ε2": 19}, "interband_ε2": {"0.5 eV": 60, "0.75 eV": 64, "1 eV": 45, "1.25 eV": 37, "1.5 eV": 29, "2 eV": 18, "3 eV": 15, "5 eV": 6.4}, "plasmonic_quality_−ε1/ε2_at_633_nm": 0.18, "colour_CIELAB": {"L*": 77, "a*": 4, "b*": 0, "C*": 4}, "sunlight_absorbed_by_an_opaque_piece_percent": 42, "daylight_through_a_10_nm_film_percent": 26, "width_of_hyperbolic_range_eV": 0.0, "absorption_of_a_small_sphere_in_water_um2_per_um3": {"400 to 700 nm": 15, "700 to 1350 nm": 4.5}, "mean_interband_ε2_from_800_to_2500_nm": 46}, "ground_state": {"method": "r²SCAN", "program": "dft", "energy_above_hull_meV_per_atom": 99, "magnetic_order": "ferromagnetic"}, "notes_on_the_results": {"notes": ["The free electrons' plasma energy is 2.42 eV (2.1 across c and 3.0 along c). The plasmon is given for light polarised along c, where the crystal conducts best. That polarisation's ε₁ first rises through zero at 0.41 eV, but with an ε₂ of 83 that is too damped to count as a plasmon. The lowest zero that is sharp, or has little loss, is the plasmon at 15.01 eV.", "Up to 8 eV, the mean ε₂ of the transitions between bands has a local peak of 64 at 0.7 eV. For light polarised along c, the ε₂ of the transitions between bands is already over 1 at 0.3 eV, the lowest energy that is looked at, so no onset is given. A clear window, in which it stays under 1 just above the plasmon, is looked for only where the plasmon lies under 5 eV.", "At 633 nm, depending on the polarisation, it reflects 54% across c and 63% along c, a contrast of 9 points.", "The absorption of a small sphere of it in water has no strong, clear peak between 0.5 and 5 eV, but rises to 78 μm² per μm³ by 5 eV. The sphere's plasmon needs ε₁ near −3.5 and a small ε₂.", "From 2.43 eV to 3.03 eV, ε₁ is negative for one polarisation and positive for another, and that is the widest of several such stretches. But to count as hyperbolic it has to be larger in size than ε₂ in both, and no such range is 0.05 eV wide. Within that stretch it comes nearest at 2.68 eV, where ε is 1.8 + 16i across c and −5.3 + 18i along c."]}, "run_times": {"this_property": ["r²SCAN single point with independent-particle optics (12 atoms, 600 k-points, 217 bands, k·p interpolation between the k-points, spin-polarised): 3.3 min on 16 vCPUs (Intel Xeon)."]}}